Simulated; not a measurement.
{"property": "binding energies and charge levels of a defect pair", "host": "zinc-blende InP", "formula": "InP", "space_group": "F-43m", "defect": "C on a site of P next to a vacancy of In", "symbol": "C_P–v_In", "method": "The defects' values and the gaps are calculated by DFT, and not measured. The main ones are the hybrid HSE06's, with r²SCAN's beside them where those were obtained. The program is the DFT code (and for some runs version 0.2.0), a plane-wave PAW code, at 420 eV, with one mean-value k-point in each supercell. In every functional the cell is held at r²SCAN's lattice, and the host's sites and the distances between them are r²SCAN's. At each charge r²SCAN relaxed many starts in the small cell (sites, bonds made or broken, spins and random moves), and the best of those in the main cell. HSE06 then relaxed the best few at the charges that might be stable, with further starts where a carrier might settle on one atom. In the main cell the lowest states' energies add r²SCAN's change from that k-point to a 2×2×2 mesh. Charged cells have Kumagai and Oba's correction (Phys. Rev. B 89, 195205), by our own code, with the static permittivity. Band edges are the perfect crystal's in the same functional, a hybrid's from a coarse mesh plus r²SCAN's change to a fine one, and they aren't shifted to the measured gap. As a check of the size, r²SCAN's lowest structures were relaxed again in the large cell. There is no spin–orbit coupling, dispersion term or vibrational energy. Each run's spin is collinear and fixed. Open shells with no net spin were tried only on dangling bonds in a covalent crystal, or where some moments had turned over by themselves. Holes on separate anions were mostly tried only with parallel spins, so their net spin is undecided.", "known_error": "Against 60 measured levels of pairs, most of them in Si and none a deep one in an oxide, this method's HSE06 missed by 0.09 eV on average and by at most 0.42, so close levels or spins may be in the wrong order, and 14 of the 60 came out metastable or at or beyond a band's edge. Against 18 measured binding energies HSE06 missed by 0.21 eV on average and by at most 0.74, nearly always binding too strongly. Other functionals' values weren't checked against measurements. Levels in wide-gap oxides and nitrides are probably less sure, since they move with the share of exact exchange. The large cell moved about 95% of r²SCAN's levels and bindings by 0.09 eV or less, though it tends to move a layered host's further. Searching 61 defects again, with three times the random moves, found a lower state in HSE06 for 5 of them, by 0.2 to 0.5 eV, and at 7 of 183 stable charges.", "definitions": "The two parts are nearest neighbours of their kinds of site, and an interstitial lies beside its partner or on an atom beside it. A binding energy is the separate parts' energy less the pair's, so it's positive where they attract. At a fixed charge the parts share it in the cheapest way that their counted states allow, which may leave a hole (h⁺) or an electron (e⁻) to the crystal. At a given Fermi level each has its own stable charge, and electrons come and go at that level. A neutral defect is the lowest of its neutral state and its charged ones with their carriers given to the crystal, at the band's edge or self-trapped. Each charge has the lowest sites, shape and spin that were found for it, so a level may join states on unlike sites. Levels are thermodynamic. Stable charges, structures and unlabelled values are HSE06's. A level at or just beyond an edge is of a localised state, and may lie inside the real gap, above all where HSE06's is too narrow. Another functional's values are for the same charges, from its own valence band, and may lie outside its own gap. They're left out where no such state was obtained in it, or its lowest isn't counted. A state isn't counted if a carrier has over 30% of its weight spread on the far half of the atoms, so shallow, hydrogen-like levels are missing, and such a donor or acceptor shows as charged across the gap. Nor is one in which the host breaks down at an extreme charge, by joining its anions with more holes than the parts bring or by further atoms leaving their sites, though most that have a milder charge's shape do count, as do most pairs with v_O at +2. Such states weren't searched in full. A state's energy is its cell's less the perfect cell's, with its electrons exchanged at the valence band's top and no reservoir for its atoms. Its nearest atoms are in Å from its middle. An atom's moment is the spin in its share of the cell, which can be a neighbour's dangling bond's. A small v is a vacancy.", "notes_with_values_in_HSE06_unless_they_name_another_method": ["Some of these results are doubtful; see the notes after them."], "band_gap_eV": {"HSE06": 1.35, "r2SCAN": 1.03}, "binding_energies": {"at_fixed_charge": [{"reaction": "C_P(-1) + v_In(0) + 4 h⁺ → C_P–v_In(+3)", "doubt": "Undecided, since in HSE06 it would move by -1.3 eV with the rearranged states that aren't counted.", "binding_eV": {"HSE06": 2.73}}, {"reaction": "C_P(-1) + v_In(0) + 2 h⁺ → C_P–v_In(+1)", "doubt": "Undecided, since in HSE06 it would move by -1.3 eV with the rearranged states that aren't counted.", "binding_eV": {"HSE06": 2.43}}, {"reaction": "C_P(-1) + v_In(0) + h⁺ → C_P–v_In(0)", "doubt": "Undecided, since in HSE06 it would move by -1.3 eV with the rearranged states that aren't counted.", "binding_eV": {"HSE06": 1.88}}, {"reaction": "C_P(-1) + v_In(-2) → C_P–v_In(-3)", "binding_eV": {"HSE06": -0.26, "r2SCAN": -0.28, "r2SCAN_in_the_large_cell": -0.28}}], "by_fermi_level_in_HSE06": [{"fermi_level": "the valence band's top", "reaction": "C_P(-1) + v_In(0) → C_P–v_In(+3) + 4 e⁻", "doubt": "Undecided, since in HSE06 it would move by -1.2 eV with the rearranged states that aren't counted.", "binding_eV": {"HSE06": 2.73}}, {"fermi_level": "mid-gap", "reaction": "C_P(-1) + v_In(-2) → C_P–v_In(0) + 3 e⁻", "doubt": "Undecided, since in HSE06 it would move by -0.5 eV with the rearranged states that aren't counted.", "binding_eV": {"HSE06": 1.12}}, {"fermi_level": "the conduction band's bottom", "reaction": "C_P(-1) + v_In(-3) → C_P–v_In(-3) + e⁻", "binding_eV": {"HSE06": -0.65}}], "between_neutral_defects_in_HSE06": {"binding_eV": {"HSE06": 1.88}, "with_their_carriers_in_the_crystal": ["C_P(-1)"]}}, "stable_charges_in_HSE06": [3, 1, 0, -3], "charge_transition_levels": [{"transition": "(+3/+1)", "above_valence_band_eV": {"HSE06": 0.15}, "below_conduction_band_in_HSE06_eV": 1.2}, {"transition": "(+1/0)", "above_valence_band_eV": {"HSE06": 0.55}, "below_conduction_band_in_HSE06_eV": 0.8}, {"transition": "(0/-3)", "above_valence_band_eV": {"HSE06": 1.13, "r2SCAN": 0.87, "r2SCAN_in_the_large_cell": 0.87}, "below_conduction_band_in_HSE06_eV": 0.22}], "levels_of_metastable_charges_between": [{"transition": "(+3/+2)", "above_valence_band_eV": {"HSE06": 0.24, "r2SCAN": -0.16}, "below_conduction_band_in_HSE06_eV": 1.12}, {"transition": "(+2/+1)", "above_valence_band_eV": {"HSE06": 0.07}, "below_conduction_band_in_HSE06_eV": 1.28}, {"transition": "(-1/-2)", "above_valence_band_eV": {"HSE06": 1.01, "r2SCAN": 0.79}, "below_conduction_band_in_HSE06_eV": 0.34}, {"transition": "(-2/-3)", "above_valence_band_eV": {"HSE06": 0.88, "r2SCAN": 0.64}, "below_conduction_band_in_HSE06_eV": 0.48}], "parts_alone": {"C_P": {"stable_charges_in_HSE06": [-1], "charge_transition_levels": []}, "v_In": {"stable_charges_in_HSE06": [0, -1, -2, -3], "charge_transition_levels": [{"transition": "(0/-1)", "above_valence_band_eV": {"HSE06": 0.62, "r2SCAN": 0.32, "r2SCAN_in_the_large_cell": 0.33}, "below_conduction_band_in_HSE06_eV": 0.73}, {"transition": "(-1/-2)", "above_valence_band_eV": {"HSE06": 0.64, "r2SCAN": 0.45, "r2SCAN_in_the_large_cell": 0.46}, "below_conduction_band_in_HSE06_eV": 0.71}, {"transition": "(-2/-3)", "above_valence_band_eV": {"HSE06": 0.96, "r2SCAN": 0.7, "r2SCAN_in_the_large_cell": 0.69}, "below_conduction_band_in_HSE06_eV": 0.39}]}}, "states": [{"method": "HSE06, with r²SCAN's change to the finer mesh in its energy", "charge": 3, "stable_for_fermi_levels_eV": [0.0, 0.15], "net_spin_μB": 1, "structure": "One C lies between the sites, with 2 P at 1.62 to 1.70 Å. One P lies 0.74 Å from a 4-fold site of In, with 1 C at 1.62 Å and 1 P at 2.24 Å. A 4-fold site of P is empty, 2.98 Å from the C and 2.30 Å from the P. A 4-fold site of P is empty, 3.25 Å from the C and 2.90 Å from the P. The two empty sites are 4.18 Å apart. Those two atoms are 1.62 Å apart. Of the host's other atoms, these have drawn together: In–In from 4.18 to 3.19 Å. Its largest moments, in μB, are 0.57 on C and 0.15 on P.", "energy_eV": {"HSE06": 6113.083}, "of_which_Kumagai_Oba_correction_eV": 0.469, "nearest_atoms": ["C -0.49 -1.27 0.57", "P 0.64 -0.51 -0.31", "P -1.62 -2.17 1.46", "In -2.72 2.27 -0.53", "In -0.45 2.26 -2.78", "P 1.51 -2.09 -1.64", "In -3.26 -0.77 -3.32", "In 3.13 2.65 -0.45", "In 3.18 -0.92 3.11", "In -0.39 2.69 3.10", "In -0.03 -3.66 2.90", "In -3.12 -0.51 2.82", "In -3.06 -3.63 -0.18"], "next_state_found": {"method": "HSE06", "higher_by_eV": {"HSE06": 0.36}, "net_spin_μB": 1, "structure": "One C lies between the sites, with 2 P at 1.66 to 1.78 Å. One P lies between the sites, with 1 C at 1.66 Å and 1 P at 2.26 Å. A 4-fold site of P is empty, 3.21 Å from the C and 3.06 Å from the P. A 4-fold site of P is empty, 2.19 Å from the C and 1.95 Å from the P. A 4-fold site of In is empty, 1.16 Å from the C and 1.03 Å from the P. Those two atoms are 1.66 Å apart. Its largest moments, in μB, are 0.18 on In, 0.17 on In and 0.12 on C."}}, {"method": "HSE06, with r²SCAN's change to the finer mesh in its energy", "charge": 2, "stable_for_fermi_levels_eV": null, "net_spin_μB": 0, "structure": "One C lies between the sites, with 2 P at 1.68 to 1.81 Å and 1 In at 2.56 Å. One P lies between the sites, with 1 C at 1.68 Å and 1 P at 2.27 Å. A 4-fold site of P is empty, 1.98 Å from the C and 1.71 Å from the P. A 4-fold site of P is empty, 3.33 Å from the C and 3.24 Å from the P. A 4-fold site of In is empty, 1.35 Å from the C and 1.21 Å from the P. Those two atoms are 1.67 Å apart. Of the host's other atoms, these have drawn together: In–In from 4.18 to 3.16 Å.", "energy_eV": {"HSE06": 6113.318}, "of_which_Kumagai_Oba_correction_eV": 0.151}, {"method": "HSE06, with r²SCAN's change to the finer mesh in its energy", "charge": 1, "stable_for_fermi_levels_eV": [0.15, 0.55], "net_spin_μB": 1, "structure": "One P lies between the sites, with 1 C at 1.77 Å and 2 P at 2.24 to 2.25 Å. One C lies 0.30 Å from a 4-fold site of P, with 1 P at 1.77 Å and 3 In at 2.32 to 2.38 Å. A 4-fold site of P is empty, 3.55 Å from the P and 4.06 Å from the C. A 4-fold site of In is empty, 1.03 Å from the P and 2.31 Å from the C. The two empty sites are 2.56 Å apart. Those two atoms are 1.77 Å apart. Of the host's other atoms, these have drawn together: In–In from 4.18 to 3.20 Å. Its largest moments, in μB, are 0.40 on P and 0.14 on C.", "energy_eV": {"HSE06": 6113.389}, "of_which_Kumagai_Oba_correction_eV": -0.004, "nearest_atoms": ["P 0.88 0.55 -0.55", "C -0.60 1.23 -1.24", "In 0.18 -2.80 3.04", "In -2.07 -0.53 3.05", "P 1.88 1.24 1.34", "P 1.88 -1.33 -1.25", "In -2.03 -0.01 -2.59", "In -2.06 2.54 0.05", "In 0.54 2.72 -2.71", "In -2.56 -3.31 0.03", "In 3.55 2.83 0.09", "In 3.55 -0.08 -2.84"], "next_state_found": {"method": "HSE06", "higher_by_eV": {"HSE06": 0.75}, "net_spin_μB": 1, "structure": "One P lies between the sites, with 1 C at 1.66 Å and 1 P at 2.26 Å. One C lies between the sites, with 2 P at 1.66 to 1.77 Å. A 4-fold site of P is empty, 1.89 Å from the P and 2.19 Å from the C. A 4-fold site of In is empty, 1.08 Å from the P and 1.20 Å from the C. A 4-fold site of P is empty, 3.18 Å from the P and 3.29 Å from the C. Those two atoms are 1.66 Å apart. Of the host's other atoms, these have drawn together: In–In from 4.18 to 3.15 Å. Its largest moments, in μB, are 0.19 on In, 0.16 on C and 0.14 on In."}}, {"method": "HSE06, with r²SCAN's change to the finer mesh in its energy", "charge": 0, "stable_for_fermi_levels_eV": [0.55, 1.13], "net_spin_μB": 0, "structure": "One P lies between the sites, with 1 C at 1.80 Å, 2 P at 2.36 to 2.37 Å and 1 In at 2.83 Å. One C lies on a 4-fold site of P, with 1 P at 1.80 Å and 3 In at 2.28 to 2.36 Å. A 4-fold site of P is empty, 3.88 Å from the P and 4.12 Å from the C. A 4-fold site of In is empty, 1.37 Å from the P and 2.37 Å from the C. The two empty sites are 2.56 Å apart. Those two atoms are 1.80 Å apart. Of the host's other atoms, these have drawn together: In–In from 4.18 to 3.18 Å.", "energy_eV": {"HSE06": 6113.94}, "of_which_Kumagai_Oba_correction_eV": 0, "nearest_atoms": ["P 0.99 0.70 -0.70", "C -0.66 1.21 -1.22", "In 0.16 -2.86 3.11", "In -2.08 -0.59 3.11", "P 1.85 1.17 1.46", "P 1.85 -1.44 -1.18", "In -2.05 -0.05 -2.51", "In -2.07 2.45 0.09", "In 0.49 2.68 -2.67", "In -2.60 -3.38 0.07", "In 3.48 2.74 0.19", "In 3.49 -0.18 -2.75"], "next_state_found": {"method": "HSE06, with r²SCAN's change to the finer mesh in its energy", "higher_by_eV": {"HSE06": 0.04}, "net_spin_μB": 0, "structure": "One P lies between the sites, with 1 C at 1.80 Å, 2 P at 2.36 Å and 1 In at 2.83 Å. One C lies on a 4-fold site of P, with 1 P at 1.80 Å and 3 In at 2.29 to 2.37 Å. A 4-fold site of P is empty, 3.89 Å from the P and 4.12 Å from the C. A 4-fold site of In is empty, 1.37 Å from the P and 2.37 Å from the C. The two empty sites are 2.56 Å apart. Those two atoms are 1.80 Å apart."}}, {"method": "HSE06, with r²SCAN's change to the finer mesh in its energy", "charge": -1, "stable_for_fermi_levels_eV": null, "net_spin_μB": 1, "structure": "One P lies between the sites, with 1 C at 1.80 Å, 2 P at 2.36 to 2.38 Å and 1 In at 2.82 Å. One C lies on a 4-fold site of P, with 1 P at 1.80 Å and 3 In at 2.29 to 2.36 Å. A 4-fold site of P is empty, 3.88 Å from the P and 4.11 Å from the C. A 4-fold site of In is empty, 1.36 Å from the P and 2.37 Å from the C. The two empty sites are 2.56 Å apart. Those two atoms are 1.80 Å apart. Of the host's other atoms, these have drawn together: In–In from 4.18 to 3.28 Å and In–In from 4.18 to 3.25 Å. Its largest moments, in μB, are 0.24 on In and 0.20 on In.", "energy_eV": {"HSE06": 6115.462}, "of_which_Kumagai_Oba_correction_eV": 0.169}, {"method": "HSE06, with r²SCAN's change to the finer mesh in its energy", "charge": -2, "stable_for_fermi_levels_eV": null, "net_spin_μB": 0, "structure": "One C lies 0.50 Å from a 4-fold site of P, with 3 In at 2.17 to 2.18 Å. A 4-fold site of In is empty, 3.06 Å from the C. Its largest moments, in μB, are 0.88 on C and -0.75 on P. With opposed moments it may be a broken-symmetry stand-in, in which case the true spin state and the gaps to other spins may differ.", "energy_eV": {"HSE06": 6116.468}, "of_which_Kumagai_Oba_correction_eV": 0.534}, {"method": "HSE06, with r²SCAN's change to the finer mesh in its energy", "charge": -3, "stable_for_fermi_levels_eV": [1.13, 1.35], "net_spin_μB": 1, "structure": "One C lies 0.50 Å from a 4-fold site of P, with 3 In at 2.17 Å. A 4-fold site of In is empty, 3.06 Å from the C. Its largest moments, in μB, are 0.89 on C.", "energy_eV": {"HSE06": 6117.344}, "of_which_Kumagai_Oba_correction_eV": 1.051, "nearest_atoms": ["C -0.88 -0.88 0.88", "In -1.92 -1.92 -0.72", "In -1.92 0.72 1.92", "In 0.72 -1.92 1.92", "P -0.42 2.19 -2.19", "P 2.19 -0.43 -2.19", "P 2.19 2.20 0.43"]}], "search": {"charges_tried": [-6, -5, -4, -3, -2, -1, 0, 1, 2, 3, 4], "r2SCAN_relaxations_in_the_small_cell": 655, "r2SCAN_relaxations_in_the_main_cell": 126, "HSE06_relaxations": 32}, "host_crystal": {"lattice": "relaxed in r²SCAN", "primitive_cell_Å": ["2.9536 -2.9536 0.0000", "-2.9536 0.0000 -2.9536", "2.9536 2.9536 0.0000"], "atoms_Å": ["In 0.0000 0.0000 0.0000", "P 1.4768 -1.4768 -1.4768"], "static_permittivity_in_r2SCAN_xx_yy_zz": [12.7, 12.7, 12.7], "supercells": {"small": {"atoms": 64, "nearest_image_Å": 11.8}, "main": {"atoms": 216, "nearest_image_Å": 17.7, "matrix": [[-3, -6, -3], [-3, 0, 3], [-3, 0, -3]], "k_point": [0.23, -0.23, -0.25]}, "large": {"atoms": 512, "nearest_image_Å": 23.6}}}, "notes_on_the_results": {"notes_with_values_in_HSE06_unless_they_name_another_method": ["C_P–v_In(+3) is metastable: in r²SCAN the same atoms are 1.07 eV lower as another defect, which isn't counted and wasn't itself searched. There: One C lies 0.68 Å from a 4-fold site of In, with 3 P at 1.86 Å. A 4-fold site of P is empty, 3.24 Å from the C. Its largest moments, in μB, are 0.48 on C.", "C_P–v_In(+1) is metastable: in r²SCAN the same atoms are 1.47 eV lower as another defect, which isn't counted and wasn't itself searched. There: One C lies 0.69 Å from a 4-fold site of In, with 3 P at 1.85 to 1.86 Å. A 4-fold site of P is empty, 3.25 Å from the C. Of the host's other atoms, these have drawn together: In–In from 4.18 to 3.17 Å. Its largest moments, in μB, are 0.47 on C.", "C_P–v_In(0) is metastable: in r²SCAN the same atoms are 0.73 eV lower as another defect, which isn't counted and wasn't itself searched. There: One P lies 0.49 Å from a 4-fold site of In, with 1 C at 1.81 Å and 2 P at 2.38 Å. One C lies 0.32 Å from a 4-fold site of P, with 1 P at 1.81 Å and 3 In at 2.26 to 2.33 Å. A 4-fold site of P is empty, 2.73 Å from the P and 4.07 Å from the C. Those two atoms are 1.81 Å apart.", "In HSE06, for Fermi levels from 0.00 to 0.41 eV, the atoms of C_P–v_In are lowest at the charge +2, by up to 0.26 eV, with an atom on or near another's site. That is taken as another defect and isn't counted, so the charges that are given as stable there are only metastable. There: One P lies 0.77 Å from a 4-fold site of In, with 1 C at 1.71 Å and 2 P at 2.20 Å. One C lies 0.36 Å from a 4-fold site of P, with 1 P at 1.71 Å and 3 In at 2.37 to 2.55 Å. A 4-fold site of P is empty, 3.26 Å from the P and 3.96 Å from the C. Those two atoms are 1.71 Å apart. Of the host's other atoms, these have drawn together: In–In from 4.18 to 3.21 Å.", "v_In(0) is metastable: in r²SCAN the same atoms are 0.75 eV lower as another defect, which isn't counted and wasn't itself searched. There: One P lies on a 4-fold site of In, with 3 P at 2.27 to 2.28 Å. A 4-fold site of P is empty, 2.61 Å from the P. Of the host's other atoms, these have drawn together: In–In from 4.18 to 3.20 Å and In–In from 4.18 to 3.20 Å. Its largest moments, in μB, are 0.21 on In and 0.21 on In.", "v_In(0) has more of the host's atoms off their sites than at -3, so its further carriers may be held by the rearranged host as much as by the defect.", "v_In(-1) has another spin within 0.1 eV, so its spin is undecided.", "In r²SCAN, at some Fermi levels, the atoms of v_In are lower as another defect of charge +1, which isn't counted. There: One P lies on a 4-fold site of In, with 3 P at 2.27 Å. A 4-fold site of P is empty, 2.64 Å from the P.", "v_In(+1) has a state in which atoms of the host have joined or left their sites to take the further holes, which isn't counted. It would lie under the less positive charges for a Fermi level below 0.85 eV."]}, "run_times": ["search of many r²SCAN relaxations, four at a time, in the small cell, 16 runs (63 to 64 atoms): 1,031 to 2,860 s each on 16 vCPUs (AMD EPYC).", "r²SCAN relaxation, in the main cell, 128 runs: 4 to 26 s each on one H100.", "HSE06 band edges, in the primitive cell (2 atoms): 10 s on 32 vCPUs (AMD EPYC).", "r²SCAN band edges, in the primitive cell, 2 runs (2 atoms): 5 to 24 s each on 32 vCPUs (AMD EPYC).", "HSE06 relaxation, in the main cell, 33 runs: 12 to 70 s each on one H100.", "r²SCAN single point, in the main cell on 2×2×2 k-points, 38 runs: 8 to 16 s each on one H100.", "r²SCAN single point, in the main cell, 14 runs: 4 to 7 s each on one H100.", "r²SCAN relaxation, in the large cell, 5 runs: 12 to 43 s each on one H100."]}